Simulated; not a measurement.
{"formula": "HfTiCu2Ge4", "space_group": "P4mm", "property": "plasma frequency and Fermi velocity", "method": {"name": "r²SCAN", "program": "The DFT code and BoltzTraP2 26.3.1", "known_error": "In our tests on 28 metals, its plasma frequencies missed the measured ones by 13% in the median and were mostly too high, most of all in the magnets Fe and FeSn, at 1.7 and 2.6 times the measured."}, "notes": ["BoltzTraP2 interpolated the bands from 1001 irreducible k-points. The sums over the Fermi surface are at 300 K, without spin–orbit coupling. The plasma frequency is Drude's, unscreened. All electrons are taken to have one mean free path λ, which isn't calculated. Correlations that make electrons heavier are left out."], "structure": {"cell": {"a": 3.723, "c": 8.948}, "sites": [["Hf", "1a", 0, 0, 0], ["Ti", "1b", 0.5, 0.5, 0.4712], ["Cu", "2c", 0.5, 0, 0.7283], ["Ge", "1a", 0, 0, 0.5486], ["Ge", "1b", 0.5, 0.5, 0.9084], ["Ge", "2c", 0.5, 0, 0.2435]], "relaxed_in": "r²SCAN", "starting_structure": "a calculated one from the Open Quantum Materials Database"}, "values": {"plasma_frequency_eV": 4.29, "rms_fermi_velocity_1e5_m_per_s": 4.97, "resistivity_times_mean_free_path_1e-16_ohm_m2": 14.3, "lowest_plasma_frequency_eV": 3.53, "highest_plasma_frequency_eV": 4.63, "resistivity_times_mean_free_path_along_best_axis_1e-16_ohm_m2": 12.6, "resistivity_times_mean_free_path_along_worst_axis_1e-16_ohm_m2": 19.5}, "ground_state": {"method": "r²SCAN", "program": "dft", "energy_above_hull_meV_per_atom": 14, "magnetic_order": "none"}, "notes_on_the_results": {"notes": ["The plasma frequency is 4.63 eV in the ab plane and 3.53 along c, with a root mean square of 4.29. On their own k-mesh, these sums have 0.44 states per eV and atom at the Fermi level.", "The resistivity times λ is 12.6 × 10⁻¹⁶ Ω m² in the ab plane and 19.5 along c, with a harmonic mean of 14.3."]}, "run_times": {"this_property": ["r²SCAN single point with band energies, 2 runs (8 atoms, 384 k-points): 18 s (bands at 72 k-points) and 30 s (bands at 165 k-points) on 4 vCPUs (AMD EPYC).", "r²SCAN single point with band energies, 5 runs (8 atoms, 384 k-points): from 14 s (bands at 400 k-points) to 30 s (bands at 1,001 k-points) on 16 vCPUs (AMD EPYC), summing to 1.7 min.", "BoltzTraP2, band interpolation and Boltzmann transport, 4 runs (8 atoms, 4 bands): from 3 s (72 irreducible k-points) to 8 s (1,001 irreducible k-points) on 4 vCPUs (Intel Xeon), summing to 19 s.", "Together these used 31 vCPU-minutes."]}}